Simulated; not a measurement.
{"formula": "Ni3InAs", "space_group": "Pmmn", "property": "Bader charges", "method": {"name": "r²SCAN, with Bader's analysis of the density", "program": "our DFT code", "known_error": "In our tests on over 100 crystals, our DFT code's and VASP's mean charges of an element differed by 0.01 e in the median, and by about 0.3 e at most, in perchlorates, where our DFT code's match a calculation with all the electrons."}, "notes": ["Sites are numbered by element in the order of the structure's list, and are given only where an element's atoms differ by 0.05 e or more.", "A Bader charge is not an oxidation state: in a salt it's usually smaller, and in an alloy it also counts how the atoms share the space.", "Our own script averages the atoms' charges, and gives any maximum of the density on a bond between two like atoms of a non-metal or metalloid to those atoms.", "Electrons between the atoms, as in an electride, count as an atom's unless the density has a maximum there."], "caution": "The crystal's structure or ground state is in some doubt; see the notes after the results.", "structure": {"origin_choice": 2, "cell": {"a": 3.765, "b": 5.019, "c": 7.248}, "sites": [["Ni", "2a", 0.25, 0.25, 0.0771], ["Ni", "4e", 0.25, 0.5003, 0.765], ["In", "2a", 0.25, 0.25, 0.4441], ["As", "2b", 0.25, 0.75, 0.122]], "relaxed_in": "r²SCAN", "starting_structure": "a calculated one from the Open Quantum Materials Database"}, "values": {"mean_charges_e": {"Ni": -0.09, "In": 0.49, "As": -0.22}, "charges_of_unlike_sites_e": {"Ni1": 0.01, "Ni2": -0.14}, "mean_basin_volumes_Å3": {"Ni": 11.6, "In": 18.3, "As": 15.4}}, "ground_state": {"method": "r²SCAN", "program": "our DFT code", "energy_above_hull_meV_per_atom": 25, "magnetic_order": "none"}, "notes_on_the_results": {"notes": ["The remaining notes are on the crystal's structure and ground state.", "Another structure of this formula, one from OQMD in space group P2_1/m, lies 7 meV per atom below the crystal."]}, "run_times": {"this_property": ["Our DFT code, r²SCAN single point with Bader charges (10 atoms, 630 k-points): 39 s on 4 vCPUs (AMD EPYC)."]}}